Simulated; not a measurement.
{"formula": "K2NdSmS4", "space_group": "P2/m", "property": "effective masses", "method": {"name": "r²SCAN+rVV10 without spin–orbit coupling or phonons, as the bare bands' conductivity masses, averaged over each edge's carriers at 300 K", "program": "Our DFT code and BoltzTraP2 26.3.1", "known_error": "We have no test with 4f electrons in the core, and in our tests against HSE06 with spin–orbit coupling, r²SCAN's mean masses were 8% off for the electrons of 12 semiconductors and 13% off for the holes of nine, which were mostly too light."}, "notes": ["A carrier's mass is the harmonic mean over directions.", "The distance to the next band is the least at one k-point, among the states within 0.1 eV of the edge.", "Real 4f levels, which are left out, can lie within the gap, and then take the place of a band edge.", "Spin–orbit coupling splits a degenerate valence top, and can make the holes' density-of-states mass lighter.", "Coordinates of k are in the reciprocal axes of the conventional cell.", "The remaining notes are on the crystal's structure and ground state.", "Nd and Sm are calculated as trivalent, with their 4f electrons held in the core, so those moments and levels are left out. Their PAW files are pslibrary's, regenerated with an added f projector that was set by agreement with VASP.", "Sm's empty 4f level may really lie below the conduction band, and narrow the gap.", "The gap in r²SCAN+rVV10 is usually too narrow, unless a real 4f level lies inside it."], "structure": {"cell": {"a": 7.172, "b": 4.14, "c": 7.666, "beta": 108.17}, "sites": [["K", "1a", 0, 0, 0], ["K", "1e", 0.5, 0.5, 0], ["Nd", "1f", 0, 0.5, 0.5], ["Sm", "1g", 0.5, 0, 0.5], ["S", "2m", 0.2399, 0, 0.7104], ["S", "2n", 0.2667, 0.5, 0.291]], "relaxed_in": "r²SCAN+rVV10", "starting_structure": "a calculated one from the Alexandria database"}, "values": {"electron_mass_mₑ": 0.58, "electron_masses_by_direction_mₑ": {"at 5° from a": 0.52, "along b": 0.53, "at 5° from the normal to the ab plane": 0.75}, "electron_density_of_states_mass_mₑ": 1.1, "effective_density_of_conduction_states_at_300_K_per_cm3": 2.9e+19, "conduction_bottom_at": "zone-boundary point k = (0.5, 0.5, −0.5)", "distance_to_the_next_conduction_band_eV": 0.02, "hole_mass_mₑ": 0.91, "hole_masses_by_direction_mₑ": {"along b": 0.66, "along a": 0.67, "normal to the ab plane": 3.3}, "hole_density_of_states_mass_mₑ": 1.7, "effective_density_of_valence_states_at_300_K_per_cm3": 5.6e+19, "valence_top_at": "Γ", "distance_to_the_next_valence_band_eV": 0.0}, "ground_state": {"method": "r²SCAN+rVV10", "program": "our DFT code", "energy_above_hull_meV_per_atom": 1, "magnetic_order_without_4f_moments": "none"}, "notes_on_the_results": {"notes": ["The conduction band comes within 0.02 eV of its bottom at Γ too.", "Two bands meet at the valence top, to within 5 meV."]}, "run_times": {"this_property": ["Our DFT code, r²SCAN+rVV10 single point with band energies, 5 runs (8 atoms, 48 k-points): from 5 s (bands at 75 k-points) to 14 s (bands at 320 k-points) on 16 vCPUs, summing to 34 s.", "BoltzTraP2, band interpolation and Boltzmann transport (8 atoms, 6 bands, 578 irreducible k-points): 6 s on 4 vCPUs (AMD EPYC).", "Together these used 9.5 vCPU-minutes."]}}